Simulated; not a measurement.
{"formula": "PtBi2", "space_group": "Pa-3", "property": "phonon-limited electrical resistivity", "method": {"name": "Harmonic phonons and their coupling to the electrons by linear response in r²SCAN, without spin–orbit coupling, and then the Boltzmann equation, whose result our own script scales to the converged plasma energy", "program": "dft", "known_error": "In our tests it gave 0.35 to 1.6 times the measured resistivities of 37 compounds, and typically 0.85 times."}, "notes": ["The mesh of phonons stands for a supercell 12 Å wide. The electrons' smearing of 0.4 eV, with which the phonons were calculated, can hide a weak charge-density wave. For the sums over the Fermi surface, the phonons and their coupling were interpolated onto a much denser mesh.", "The wire is a square one along an edge of the cubic cell, whose walls scatter every electron diffusely. Wires in other directions may differ: in our two tests on cubic metals, they gave up to 7% more in NiAl, and about twice as much in ReO₃.", "Spin–orbit coupling is left out, which may matter with Pt and Bi.", "In our tests on 20 superconductors, λ in r²SCAN was typically 1.5 times the value inferred from experiment.", "The remaining notes are on the crystal's structure and ground state.", "A real form can lie above another if it is made at high pressure or temperature. DFT can also misrank two forms, as r²SCAN puts rutile above anatase, and hcp Co above bcc."], "caution": "Some of these results are doubtful; see the notes after them.", "values": {"resistivity_300K_microohm_cm": 23, "resistivity_rise_300K_percent_per_K": 0.34, "resistivity_77K_microohm_cm": 4.8, "resistivity_of_8nm_wire_along_best_of_three_axes_300K_microohm_cm": 65, "current_weighted_mean_free_path_300K_nm": 16, "drude_lifetime_300K_fs": 19, "electronic_thermal_conductivity_by_wiedemann_franz_300K_W_per_m_K": 33, "plasma_energy_eV": 3.4, "root_mean_square_fermi_speed_1e6_m_per_s": 0.64, "states_of_both_spins_at_fermi_level_per_eV_per_atom": 0.28, "electron_phonon_coupling_lambda": 0.23, "transport_electron_phonon_coupling": 0.22, "phonon_energy_below_which_half_of_the_transport_coupling_lies_meV": 9.2, "phonon_energy_below_which_half_of_the_resistivity_at_77K_lies_meV": 8.4}, "measured": ["The measured resistivity is 40 μΩ cm, at 300 K, by electrical transport measurements, on a single crystal (Gao et al., arXiv:1609.02626, 2016).", "A measured resistivity includes scattering by defects, and in a magnet by spins.", "Measured: resistivity 40 μΩ cm (single crystal, 300 K, dc transport in the)."], "structure": {"cell": {"a": 6.734}, "sites": [["Pt", "4a", 0, 0, 0], ["Bi", "8c", 0.3709, 0.3709, 0.3709]], "relaxed_in": "r²SCAN+rVV10", "starting_structure": "a measured one from the Crystallography Open Database"}, "ground_state": {"method": "r²SCAN+rVV10", "program": "dft", "energy_above_hull_meV_per_atom": 7, "magnetic_order": "none"}, "notes_on_the_results": {"notes": ["A separate calculation in PBEsol, with spin–orbit coupling, gave 37 μΩ cm at 300 K, so either value may be well off.", "The values aren't for the structure given, but for the one to which it relaxes again in r²SCAN without dispersion forces, where its volume is 1.6% larger.", "In μΩ cm, the resistivity is 1207 times the transport coupling, λ_tr, over the square of the plasma energy in eV, times 0.99 for how fully 300 K excites the phonons, and times 0.98 for the rest: the current favours the states that scatter least, and the bands change within kT of the Fermi level. The rise with temperature and the value at 77 K are by Ziman's formula, which at 77 K lay 10 to 80% above the full Boltzmann equation in our tests.", "The mean free path isn't scaled to the converged plasma energy, and its convergence with the mesh for the Fermi surface wasn't checked. With an eighth of the points on the mesh for the Fermi surface, the resistivity comes out within 1%, and the wire's differs by under 1%. The full mesh's density of states is within 3% of the converged one. The phonons' own mesh wasn't refined. At q = (0.5, 0, 0) and q = (0.5, 0.5, 0.5) in the reciprocal axes of the cell that is given, where a distortion would double the primitive cell, the phonons are merely interpolated, so an instability there could be missed.", "The remaining notes are on the crystal's structure and ground state.", "The crystal lies 7 meV per atom above another structure of this formula, one from the Materials Project in space group Pbca.", "Spin–orbit coupling takes the ground state's density of states at the Fermi level from 0.27 to 0.20 per eV per atom."]}, "run_times": {"this_property": ["r²SCAN single point, 2 runs (12 atoms): 4 s (32 k-points) and 11 s (432 k-points) on 4 vCPUs (AMD EPYC).", "r²SCAN relaxation (12 atoms, 128 k-points, 6 steps): 12 s on 16 vCPUs (Intel Xeon).", "r²SCAN DFPT electron–phonon coupling with its ground state, Boltzmann resistivity and Eliashberg equations (12 atoms, 108 k-points, 4-point q-mesh, 2,048-point fine k- and q-mesh): 21 min on 60 vCPUs (AMD EPYC).", "Together these used 21 vCPU-hours."]}}